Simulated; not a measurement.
{"formula": "Rb2CuV2O4(PO4)2", "space_group": "P2_1/c", "property": "band gap", "method": {"name": "HSE06, without phonons or spin–orbit coupling", "program": "dft", "known_error": "In our tests on nine magnetic oxides of copper, HSE06's gap was always wider than the measured one, by 1.4 eV on average."}, "notes": ["The least direct gap is taken within one spin.", "Excitations within a partly filled d shell can absorb light far below this gap.", "Coordinates of k are in the reciprocal axes of the conventional cell.", "The remaining notes are on the crystal's structure and ground state.", "r²SCAN can choose the wrong magnetic order, or give one to a crystal that really has none."], "caution": "The crystal's structure or ground state is in some doubt; see the notes after the results.", "structure": {"cell": {"a": 4.965, "b": 11.406, "c": 9.558, "beta": 94.31}, "sites": [["Rb", "4e", 0.07, 0.1335, 0.3923], ["Cu", "2a", 0, 0, 0], ["V", "4e", 0.4442, 0.6106, 0.7534], ["P", "4e", 0.4878, 0.6407, 0.4223], ["O", "4e", 0.1279, 0.6203, 0.7814], ["O", "4e", 0.1871, 0.6144, 0.3966], ["O", "4e", 0.3368, 0.0332, 0.1156], ["O", "4e", 0.4083, 0.0181, 0.6374], ["O", "4e", 0.4324, 0.1715, 0.923], ["O", "4e", 0.4289, 0.2429, 0.1692]], "relaxed_in": "r²SCAN", "starting_structure": "a measured one from the Crystallography Open Database"}, "values": {"band_gap_eV": 4.15, "gap_type": "between opposite spins", "valence_top_at": "zone-boundary point k = (0.5, 0, 0)", "conduction_bottom_at": "zone-boundary point k = (0.5, 0, 0)", "least_direct_gap_eV": 4.22, "least_direct_gap_at": "zone-boundary point k = (0.5, 0, 0)", "sizes_of_the_largest_moments_within_atomic_spheres_μB": {"Cu": 0.77}}, "ground_state": {"method": "r²SCAN", "program": "dft", "energy_above_hull_meV_per_atom": 0, "band_gap_eV": 1.89, "magnetic_order": "ferromagnetic", "kind_of_order_is_decided_in_this_method": false}, "notes_on_the_results": {"notes": ["The valence top is in the majority spin, and the conduction bottom in the other.", "The remaining notes are on the crystal's structure and ground state.", "The magnetic order is undecided, since the lowest states are too close to rank with confidence."]}, "run_times": {"this_property": ["HSE06 single point with band energies (38 atoms, 20 k-points, bands at 6 k-points, spin-polarised): 92 s on 32 vCPUs (AMD EPYC)."]}}